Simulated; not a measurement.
{"material": "Ni2ZrAl", "structure_type": "Heusler", "space_group": "Fm-3m (225)", "method": "Plane-wave PAW DFT, on a perfect, fully ordered crystal. r²SCAN, PBEsol and RPBE each relaxed it at 0 K within its space group, and searched its primitive cell for a lower electronic or magnetic state. Each keeps its own lattice. The main method is r²SCAN, whose lattice and moments any further method takes, with no such search. Spin–orbit coupling is left out unless it's named. The linearised Boltzmann equation was solved with harmonic phonons and their couplings from density-functional perturbation theory. It leaves out thermal expansion, anharmonicity, defects, and scattering by other electrons or by spins. A mean resistivity is that of the mean conductivity. A mean free path is the Fermi surface's ρλ over the resistivity, unless it's weighted by the current.", "lab_check": "This method missed its lab check. At room temperature the main method differed from the measured phonon-limited resistivities of 10 compounds by a factor of 1.6 on average (7 too low). Studies of one compound can differ by 70%. It differed from 16 less certain values, most of which include defects' resistance, by a factor of 1.9 on average (15 too low).", "conventional_cell_by_method": {"r²SCAN": {"a_A": 6.0839}, "PBEsol": {"a_A": 6.0559}, "RPBE": {"a_A": 6.1758}}, "primitive_cell_in_r²SCAN": {"vectors_A": [[0.0, 3.0419, 3.0419], [3.0419, 0.0, 3.0419], [3.0419, 3.0419, 0.0]], "fractional_sites": [["Zr", 0.5, 0.5, 0.5], ["Al", 0.0, 0.0, 0.0], ["Ni", 0.75, 0.75, 0.75], ["Ni", 0.25, 0.25, 0.25]]}, "doubts": ["Some of these results are doubtful; see the notes after them."], "by_method": {"RPBE": {"resistivity_uohm_cm": {"295 K": 59.3, "373 K": 74.4, "673 K": 124.0}, "at_295_K": {"mean_free_path_nm": 1.64, "current_weighted_mean_free_path_nm": 2.01}, "on_the_0_K_Fermi_surface": {"electron_phonon_coupling": 1.05, "transport_coupling": 1.03, "log_mean_phonon_meV": 6.7, "squared_plasma_energy_eV2": 18.9}}, "PBEsol": {"resistivity_uohm_cm": {"373 K": 77.4, "673 K": 125.0}}}, "no_result_at_295_K": {"r²SCAN": "Its harmonic phonons have imaginary modes, of up to 1.8i meV, beside which the resistivity has no converged value. With any such modes left out, the bulk's mean came to 74.5 µΩ cm at 295 K, which may be far off.", "PBEsol": "Its harmonic phonons have imaginary modes, of up to 0.3i meV, beside which the resistivity has no converged value. With any such modes left out, the bulk's mean came to 63.3 µΩ cm at 295 K, which may be far off.", "r²SCAN with spin–orbit coupling": "Its harmonic phonons have imaginary modes, of up to 1.5i meV, beside which the resistivity has no converged value. With any such modes left out, the bulk's mean came to 75.3 µΩ cm at 295 K, which may be far off."}, "no_result_at_373_K": {"r²SCAN": "Its harmonic phonons have imaginary modes, of up to 1i meV, beside which the resistivity has no converged value. With any such modes left out, the bulk's mean came to 94.2 µΩ cm at 373 K, which may be far off.", "r²SCAN with spin–orbit coupling": "Its harmonic phonons have imaginary modes, of up to 0.98i meV, beside which the resistivity has no converged value. With any such modes left out, the bulk's mean came to 91.8 µΩ cm at 373 K, which may be far off."}, "no_result_at_673_K": {"r²SCAN": "Its harmonic phonons have imaginary modes, of up to 0.49i meV, beside which the resistivity has no converged value. With any such modes left out, the bulk's mean came to 145 µΩ cm at 673 K, which may be far off.", "r²SCAN with spin–orbit coupling": "Its harmonic phonons have imaginary modes, of up to 0.41i meV, beside which the resistivity has no converged value. With any such modes left out, the bulk's mean came to 145 µΩ cm at 673 K, which may be far off."}, "mean_resistivity_at_295_K": {"over_copper's_in_the_same_functional": {"RPBE": 31.8}}, "notes_on_the_results": {"doubts": ["Its lattice has imaginary harmonic phonons at 295 K in r²SCAN, PBEsol and r²SCAN with spin–orbit coupling, of up to 1.8i meV. Whether the real crystal keeps this structure wasn't calculated.", "By 373 K its mean free path is as short as 1.2 nm, or a few atomic spacings, where the Boltzmann equation is unreliable."]}, "run_times": ["r²SCAN relaxation of the crystal, with a search for lower electronic states, in the DFT code (4 atoms): 35 s on 32 vCPUs (AMD EPYC).", "PBEsol relaxation of the crystal, with a search for lower electronic states, in the DFT code (4 atoms): 20 s on 32 vCPUs (AMD EPYC).", "RPBE relaxation of the crystal, with a search for lower electronic states, in the DFT code (4 atoms): 25 s on 32 vCPUs (AMD EPYC).", "r²SCAN phonons and phonon-limited resistivity, in the DFT code, 3 runs (4 atoms): 357 to 1,243 s each on 32 vCPUs (AMD EPYC).", "PBEsol phonons and phonon-limited resistivity, in the DFT code, 2 runs (4 atoms): 420 to 515 s each on 32 vCPUs (AMD EPYC).", "RPBE phonons and phonon-limited resistivity, in the DFT code, 2 runs (4 atoms): 243 to 507 s each on 32 vCPUs (AMD EPYC).", "r²SCAN with spin–orbit coupling phonons and phonon-limited resistivity, in the DFT code, 2 runs (4 atoms): 766 to 1,573 s each on 32 vCPUs (AMD EPYC)."]}